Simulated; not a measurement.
{"formula": "CsNaBa2I6", "space_group": "R3", "property": "electric field gradients and quadrupole couplings", "method": {"name": "r²SCAN+rVV10", "program": "dft", "known_error": "In our tests on 74 crystals, 83 quadrupole couplings of various elements lay typically 10% from the measured ones, and within 25% four times in five, though small ones can be far off."}, "notes": ["The gradients are for atoms at rest. Vzz is the tensor's principal value of largest size. A coupling is the size of eQVzz/h, for the isotope's tabulated quadrupole moment Q (Stone, IAEA, INDC(NDS)-0833, 2021). A site's number counts its element's sites in the structure's order.", "Spin–orbit coupling is left out, which can move the gradients at and beside I. In our tests it moved some heavy elements' by next to nothing, and Bi's in Bi₂Se₃ by over half.", "The remaining notes are on the crystal's structure and ground state.", "The gap of a halide in r²SCAN+rVV10 is typically 25 to 35% too narrow, by our tests.", "With spin–orbit coupling a gap in r²SCAN+rVV10 is usually too narrow, so it needn't be nearer the real one than the gap without."], "values": {"sites": {"Cs": {"Vzz_1e21_V_per_m2": 4.45, "asymmetry": 0.0, "isotope": "133Cs", "quadrupole_coupling_size_MHz": 0.369, "highest_NQR_line_MHz": 0.079}, "Na": {"Vzz_1e21_V_per_m2": -0.036, "asymmetry": 0.0, "isotope": "23Na", "quadrupole_coupling_size_MHz": 0.091, "highest_NQR_line_MHz": 0.045}, "Ba1": {"Vzz_1e21_V_per_m2": 1.3, "asymmetry": 0.0, "isotope": "137Ba", "quadrupole_coupling_size_MHz": 7.42, "highest_NQR_line_MHz": 3.71}, "Ba2": {"Vzz_1e21_V_per_m2": 0.78, "asymmetry": 0.0, "isotope": "137Ba", "quadrupole_coupling_size_MHz": 4.43, "highest_NQR_line_MHz": 2.22}, "I1": {"Vzz_1e21_V_per_m2": -6.82, "asymmetry": 0.39, "Vzz_axis": "at 85° to its shortest bond (to Na)", "isotope": "127I", "quadrupole_coupling_size_MHz": 113, "highest_NQR_line_MHz": 33.1}, "I2": {"Vzz_1e21_V_per_m2": 8.42, "asymmetry": 0.29, "Vzz_axis": "at 86° to its shortest bond (to Na)", "isotope": "127I", "quadrupole_coupling_size_MHz": 140, "highest_NQR_line_MHz": 41.4}}}, "structure": {"cell": {"a": 8.741, "c": 23}, "sites": [["Cs", "3a", 0, 0, 0], ["Na", "3a", 0, 0, 0.4739], ["Ba", "3a", 0, 0, 0.2753], ["Ba", "3a", 0, 0, 0.7921], ["I", "9b", 0.0231, 0.334, 0.5461], ["I", "9b", 0.0268, 0.6094, 0.0466]], "relaxed_in": "r²SCAN+rVV10", "starting_structure": "a calculated one from the Alexandria database"}, "ground_state": {"method": "r²SCAN+rVV10", "program": "dft", "energy_above_hull_meV_per_atom": 105, "magnetic_order": "none"}, "notes_on_the_results": {"notes": ["By Löwdin's projections, I1's p orbital along the axis of Vzz holds 1.86 electrons, and the two across it 1.81 each on average; I2's p orbital along the axis of Vzz holds 1.76 electrons, and the two across it 1.85 each on average. These counts move charge from anions to cations, so they compare only between sites with like neighbours, and to about 0.03 electron. In our tests an imbalance of under 0.2 electron followed the gradient poorly."]}, "run_times": {"this_property": ["r²SCAN+rVV10 single point with electric field gradients (10 atoms, 98 k-points): 71 s on 4 vCPUs (Intel Xeon).", "r²SCAN+rVV10 single point (10 atoms, 98 k-points): 87 s on 4 vCPUs (Intel Xeon).", "Together these used 11 vCPU-minutes."]}}